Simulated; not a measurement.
{"series": "CCHCHCO* → CCHCHC* + O*, on the clean faces of conductors", "what_changes": "the face", "about": "These values are gathered from the members' own records, and the series may have further members that aren't given here. A pair of members is compared in the methods that have both. The methods disagree on it if two put it in opposite orders, each by more than any stated margin, and it's otherwise too close to tell if one is within that margin. Signs are counted likewise. A percentage is null where the mean size is within the margin. Agreement between methods doesn't show that they're right.", "quantities": [{"quantity": "the reaction's energy, in eV", "methods_and_checks": ["Plane-wave PAW DFT. rev-vdW-DF2 made the structures and vibrations, from starts that learned potentials proposed, and r²SCAN+rVV10, optB88-vdW and RPBE are single points on those structures. optB88-vdW is close kin to rev-vdW-DF2, so their agreement shows little, and RPBE has no dispersion, so it binds large fragments too weakly. A star marks what is adsorbed. Each fragment is alone in its cell on a clean face, where a film that grows is crowded and rough. Energies are electronic, with no zero-point energy unless they say so. Against 9 binding energies of H, O and small molecules on Ru, Rh and Ir, derived from measurements, the mean absolute error was 0.33 eV (29% of the mean size) in rev-vdW-DF2, 0.49 (43%) in r²SCAN+rVV10, 0.33 (29%) in optB88-vdW and 0.29 (25%) in RPBE. In rev-vdW-DF2, all of them were too strong. RPBE's error is mostly that of NH₃ and two alkanes, which it binds too weakly or not at all. In rev-vdW-DF2, 7 differences between them of over 0.2 eV (0.61 on average) were 25% off, and 100% had the right sign. So rev-vdW-DF2 missed our pass mark (0.2 eV and 25%, with differences under 50% off and 85% right in sign). Trends between faces are barely tested. No measured case had a halogen, a precursor or a large ligand, or was on Mo or a compound."], "members": [{"member": "Ir(100)", "rev-vdW-DF2": 0.09, "r²SCAN+rVV10": -0.03, "optB88-vdW": 0.21, "RPBE": 0.31}, {"member": "Ni(111)", "rev-vdW-DF2": -0.28, "r²SCAN+rVV10": -0.48, "optB88-vdW": -0.19, "RPBE": -0.02}, {"member": "Pt(111)", "rev-vdW-DF2": 0.78, "r²SCAN+rVV10": 0.42, "optB88-vdW": 1.03, "RPBE": 1.4}, {"member": "Rh(111)", "rev-vdW-DF2": 0.0, "r²SCAN+rVV10": -0.07, "optB88-vdW": 0.02, "RPBE": 0.1}, {"member": "Rh(211)", "rev-vdW-DF2": -0.19, "r²SCAN+rVV10": -0.28, "optB88-vdW": -0.14, "RPBE": -0.21}], "agreement": {"margin": 0.05, "all methods but RPBE": {"on_each_member's_sign": {"agree": 3, "disagree": 0, "too_close_to_tell": 2}, "on_each_pair's_order": {"agree": 8, "disagree": 0, "too_close_to_tell": 2}}, "all methods": {"on_each_member's_sign": {"agree": 2, "disagree": 1, "too_close_to_tell": 2}, "on_each_pair's_order": {"agree": 8, "disagree": 1, "too_close_to_tell": 1}}, "r²SCAN+rVV10 against rev-vdW-DF2": {"on_each_member's_sign": {"agree": 3, "disagree": 0, "too_close_to_tell": 2}, "on_each_pair's_order": {"agree": 9, "disagree": 0, "too_close_to_tell": 1}, "mean_difference": -0.168, "mean_absolute_difference_as_percent_of_the_mean_size": 62.7, "mean_absolute_difference_in_changes_between_members_as_percent_of_their_mean_size": 28.8}, "optB88-vdW against rev-vdW-DF2": {"on_each_member's_sign": {"agree": 4, "disagree": 0, "too_close_to_tell": 1}, "on_each_pair's_order": {"agree": 9, "disagree": 0, "too_close_to_tell": 1}, "mean_difference": 0.106, "mean_absolute_difference_as_percent_of_the_mean_size": 39.6, "mean_absolute_difference_in_changes_between_members_as_percent_of_their_mean_size": 22.1}, "RPBE against rev-vdW-DF2": {"on_each_member's_sign": {"agree": 3, "disagree": 0, "too_close_to_tell": 2}, "on_each_pair's_order": {"agree": 9, "disagree": 1}, "mean_difference": 0.236, "mean_absolute_difference_as_percent_of_the_mean_size": 91.0, "mean_absolute_difference_in_changes_between_members_as_percent_of_their_mean_size": 60.0}}}, {"quantity": "the barrier, as the rise from the reactants to the highest of them, the top and the products, in eV", "methods_and_checks": ["Plane-wave PAW DFT. rev-vdW-DF2 made the structures and vibrations, from starts that learned potentials proposed, and r²SCAN+rVV10, optB88-vdW and RPBE are single points on those structures. optB88-vdW is close kin to rev-vdW-DF2, so their agreement shows little, and RPBE has no dispersion, so it binds large fragments too weakly. A star marks what is adsorbed. Each fragment is alone in its cell on a clean face, where a film that grows is crowded and rough. Energies are electronic, with no zero-point energy unless they say so. Against 15 barriers of small molecules on Ru, Rh, Ir and NiAl, derived from measurements (three are those of functionals that match molecular beams, one of them RPBE), the mean absolute error was 0.41 eV (46% of the mean size) in rev-vdW-DF2, 0.50 (55%) in r²SCAN+rVV10, 0.35 (39%) in optB88-vdW and 0.16 (18%) in RPBE. On average rev-vdW-DF2 put the 7 from the gas 0.56 eV (77%) too low, the 5 splittings on the surface 0.29 eV (31%) too low and the 3 recombinations 0.28 eV (22%) too high. In rev-vdW-DF2, 29 differences between them of over 0.2 eV (0.87 on average) were 58% off, and 86% had the right sign. So rev-vdW-DF2 missed our pass mark (0.2 eV and 25%, with differences under 50% off and 85% right in sign). RPBE met it. Trends between faces are barely tested. No measured case had a halogen, a precursor or a large ligand, or was on Mo or a silicide."], "members": [{"member": "Ir(100)", "rev-vdW-DF2": 1.1, "r²SCAN+rVV10": 1.06, "optB88-vdW": 1.13, "RPBE": 1.36}, {"member": "Ni(111)", "rev-vdW-DF2": 1.09, "r²SCAN+rVV10": 1.02, "optB88-vdW": 1.12, "RPBE": 1.24}, {"member": "Pt(111)", "rev-vdW-DF2": 2.43, "r²SCAN+rVV10": 2.45, "optB88-vdW": 2.54, "RPBE": 2.79}, {"member": "Rh(111)", "rev-vdW-DF2": 1.73, "r²SCAN+rVV10": 1.87, "optB88-vdW": 1.67, "RPBE": 1.71}, {"member": "Rh(211)", "rev-vdW-DF2": 0.98, "r²SCAN+rVV10": 0.93, "optB88-vdW": 1.05, "RPBE": 1.14}], "agreement": {"margin": 0.05, "all methods but RPBE": {"on_each_member's_sign": {"agree": 5, "disagree": 0}, "on_each_pair's_order": {"agree": 9, "disagree": 0, "too_close_to_tell": 1}}, "all methods": {"on_each_member's_sign": {"agree": 5, "disagree": 0}, "on_each_pair's_order": {"agree": 9, "disagree": 0, "too_close_to_tell": 1}}, "r²SCAN+rVV10 against rev-vdW-DF2": {"on_each_member's_sign": {"agree": 5, "disagree": 0}, "on_each_pair's_order": {"agree": 9, "disagree": 0, "too_close_to_tell": 1}, "mean_difference": 0.0, "mean_absolute_difference_as_percent_of_the_mean_size": 4.4, "mean_absolute_difference_in_changes_between_members_as_percent_of_their_mean_size": 13.8}, "optB88-vdW against rev-vdW-DF2": {"on_each_member's_sign": {"agree": 5, "disagree": 0}, "on_each_pair's_order": {"agree": 9, "disagree": 0, "too_close_to_tell": 1}, "mean_difference": 0.036, "mean_absolute_difference_as_percent_of_the_mean_size": 4.1, "mean_absolute_difference_in_changes_between_members_as_percent_of_their_mean_size": 10.7}, "RPBE against rev-vdW-DF2": {"on_each_member's_sign": {"agree": 5, "disagree": 0}, "on_each_pair's_order": {"agree": 9, "disagree": 0, "too_close_to_tell": 1}, "mean_difference": 0.182, "mean_absolute_difference_as_percent_of_the_mean_size": 13.0, "mean_absolute_difference_in_changes_between_members_as_percent_of_their_mean_size": 24.6}}}]}